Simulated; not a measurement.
{"formula": "C8H10K2N2Zn", "space_group": "C2/c", "property": "surface energy and band edges", "of": {"face": "(1 1 -1)", "termination": "H, with half a plane of H at 0.37 Å, H at 0.62 Å and C at 0.95 Å beneath it as cut"}, "method": {"name": "r²SCAN+rVV10 on a slab, with HSE06 for the band edges that are marked so", "program": "dft", "known_error": "In our tests on ten faces, ionisation energies were on average 0.4 eV off in HSE06 and 0.8 in r²SCAN, and up to 1.1 and 1.7 too low (MgO), and seven faces' affinities 0.3 and 0.4 eV off on average, and up to 0.9 and 1.2; the surface energy is untested."}, "notes": ["The cut isn't flat, but goes round some atoms.", "The cut breaks 8.1 K–C (2.93 to 3.20 Å) bonds per nm², for the two new faces together.", "The slab is bare and stoichiometric. A learned potential (PET-OMat) chose its cut and starting positions, from which r²SCAN+rVV10 relaxed it, with its middle held. A reconstruction may have been missed.", "The remaining notes are on the crystal's structure and ground state.", "The gap in r²SCAN+rVV10 is typically 20 to 30% too narrow, by our tests."], "caution": "The crystal's structure or ground state is in some doubt; see the notes after the results.", "values": {"surface_energy_J_per_m2": 0.17, "ionisation_energy_eV": 5.44, "electron_affinity_eV": 0.33, "ionisation_energy_hse06_eV": 5.99, "electron_affinity_hse06_eV": -0.09, "tensile_surface_stress_averaged_over_directions_N_per_m": 0.0, "outer_atoms_move_out_from_slab_middle_A": {"H": 0.01}}, "structure": {"cell": {"a": 14.693, "b": 12.473, "c": 7.048, "beta": 111.52}, "sites": [["K", "4c", 0.25, 0.25, 0], ["K", "4e", 0, 0.1121, 0.25], ["Zn", "4e", 0, 0.8196, 0.25], ["C", "8f", 0.0752, 0.2656, 0.6118], ["C", "8f", 0.0994, 0.0889, 0.96], ["C", "8f", 0.1259, 0.3039, 0.5241], ["C", "8f", 0.1607, 0.0329, 0.0853], ["N", "8f", 0.119, 0.4199, 0.0441], ["H", "8f", 0.059, 0.3873, 0.0616], ["H", "8f", 0.1028, 0.4174, 0.8907], ["H", "8f", 0.1189, 0.499, 0.0789], ["H", "8f", 0.1692, 0.3364, 0.4446], ["H", "8f", 0.2126, 0.0172, 0.6964]], "relaxed_in": "r²SCAN+rVV10", "starting_structure": "a measured one from the Crystallography Open Database", "slab": {"atoms": 138, "thickness_A": 18.3, "surface_cell": {"a": 9.64, "b": 10.22, "gamma": 92.3}}}, "ground_state": {"method": "r²SCAN+rVV10", "program": "dft", "energy_above_hull_meV_per_atom": 384, "magnetic_order": "none"}, "notes_on_the_results": {"notes": ["The remaining notes are on the crystal's structure and ground state.", "Its volume ends 7% smaller than in the measured structure from which it began."]}, "run_times": {"this_property": ["The learned potential PET-OMat, first guess at the structure, which DFT may not use (46 atoms): 11 s on 4 vCPUs (Intel Xeon).", "The learned potential PET-OMat, screening and relaxations of candidate slabs, 5 runs: from 4.5 min (at most 128 atoms, 1 face) to 17 min (at most 200 atoms, 6 faces) on 16 vCPUs (AMD EPYC), summing to 50 min.", "r²SCAN+rVV10 relaxation in a fixed cell, 6 runs (cell with vacuum): from 33 s (92 atoms, 6 k-points, 6 steps) to 3.1 min (92 atoms, 6 k-points, 27 steps) on 16 vCPUs (AMD EPYC), summing to 8.8 min.", "r²SCAN+rVV10 single point, 18 runs: from 9 s (46 atoms, 24 k-points) to 7.1 min (138 atoms, 48 k-points, cell with vacuum) on 16 vCPUs (AMD EPYC), summing to 23 min.", "r²SCAN+rVV10 single point with band energies, 5 runs: from 6 s (46 atoms, 12 k-points, bands at 1 k-point) to 91 s (138 atoms, 6 k-points, bands at 14 k-points, cell with vacuum) on 16 vCPUs (AMD EPYC), summing to 4.3 min.", "HSE06 single point with band energies (46 atoms, 12 k-points, bands at 2 k-points): 22 s on 16 vCPUs (AMD EPYC).", "HSE06 single point, 3 runs (92 atoms, cell with vacuum): from 50 s (2 k-points) to 1.9 min (4 k-points) on 16 vCPUs (AMD EPYC), summing to 3.6 min.", "Together these used 24 vCPU-hours.", "These runs were for 5 cuts of its faces together."]}}